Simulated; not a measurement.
{"formula": "NpBr3Cl", "space_group": "Pmma", "property": "Mössbauer parameters", "of": {"nucleus": "237Np"}, "method": {"name": "r²SCAN+rVV10", "program": "dft", "known_error": "In our tests its isomer shifts missed 6 measured ones by 6 mm/s on average, of a range of 92."}, "notes": ["The parameters are for atoms at rest. They are calculated with harder PAW data than usual. Velocities are for the γ ray of 59.54 keV. The coupling is eQVzz, for the ground level's tabulated quadrupole moment Q of +3886 mb (Stone, IAEA, INDC(NDS)-0833, 2021).", "The isomer shift is against NpAl₂, from the density at the nucleus by a straight line that is fitted to the measured shifts of 6 sites. So few sites, of which only one is in a metal, make the known error itself unsure. The one of Np(VI) was missed by 16 mm/s when it was left out of the fit. We haven't compared this nucleus's calculated couplings with measured ones.", "Spin–orbit coupling is left out, which can move the gradients at and beside Np. In our tests it moved some heavy elements' by next to nothing, and Bi's in Bi₂Se₃ by over half.", "The gradients are those of the magnetic state, whose order, uneven filling of the orbitals or slight distortion can give a site a gradient or an asymmetry that the structure's symmetry forbids.", "The remaining notes are on the crystal's structure and ground state.", "A partly filled 5f shell has several states in r²SCAN, and a calculation can end in one that is up to 0.1 eV per atom above the lowest, with another gap and another ranking of the magnetic orders.", "The ground state's moments on neptunium are the spins alone, without the orbital moments that spin–orbit coupling brings. The real moments on neptunium, and their order, may be quite different, or they may vanish.", "r²SCAN puts the filled 5f levels of neptunium too high and the empty ones too low, so the real gap may be much wider than r²SCAN's, as it was by 1.5 to 2 eV in our tests of three dioxides.", "With spin–orbit coupling a gap in r²SCAN+rVV10 is usually too narrow, so it needn't be nearer the real one than the gap without.", "r²SCAN+rVV10 can choose the wrong magnetic order, or give one to a crystal that really has none."], "caution": "The crystal's structure or ground state is in some doubt; see the notes after the results.", "structure": {"cell": {"a": 8.767, "b": 4.258, "c": 8.879}, "sites": [["Np", "2e", 0.25, 0, 0.2394], ["Br", "2e", 0.25, 0, 0.5388], ["Br", "4j", 0.0347, 0.5, 0.2383], ["Cl", "2e", 0.25, 0, 0.9583]], "relaxed_in": "r²SCAN+rVV10", "starting_structure": "a calculated one from the Alexandria database"}, "values": {"sites": {"Np": {"isomer_shift_mm_per_s": 0, "quadrupole_coupling_mm_per_s": null}}}, "ground_state": {"method": "r²SCAN+rVV10", "program": "dft", "energy_above_hull_meV_per_atom": 21, "magnetic_order": "antiferromagnetic", "kind_of_order_is_decided_in_this_method": false}, "notes_on_the_results": {"notes": ["At Np the calculation gives a quadrupole coupling eQVzz of −50.09 mm/s, from Vzz = −25.6 along c (along its bonds to Br and Cl) and η = 0.57, with Vzz in 10²¹ V/m².", "No quadrupole coupling is given as a value, since the f shell may be partly filled, and this calculation can't be relied on for which of its orbitals are filled.", "No hyperfine field is given, since at Np it usually comes mostly from the 5f electrons' orbital moment, which needs spin–orbit coupling.", "The remaining notes are on the crystal's structure and ground state.", "Its orders lie further apart than couplings of spins could put them, mostly by their fillings of the 5f orbitals, so the order is in doubt."]}, "run_times": {"this_property": ["r²SCAN+rVV10 single point with electric field gradients (20 atoms, 81 k-points, spin-polarised, 800 eV cutoff): 18 min on 16 vCPUs (Intel Xeon)."]}}